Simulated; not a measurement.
{"formula": "Ga2Se2S", "space_group": "Cc", "property": "band gap", "method": {"name": "HSE06, without phonons or spin–orbit coupling, but for the values that name the coupling", "program": "dft", "known_error": "In our tests on 150 semiconductors to which it gave 1 to 4 eV, HSE06 missed the measured gap by 0.3 eV on average, and was up to about 1 eV too narrow in ionic ones."}, "structure": {"cell": {"a": 11.644, "b": 6.607, "c": 7.24, "beta": 120.56}, "sites": [["Ga", "4a", 0, 0.0718, 0], ["Ga", "4a", 0.1558, 0.4101, 0.482], ["Se", "4a", 0.2063, 0.0881, 0.6332], ["Se", "4a", 0.3614, 0.3937, 0.1094], ["S", "4a", 0.0328, 0.4127, 0.107]], "relaxed_in": "r²SCAN", "starting_structure": "a calculated one from the Open Quantum Materials Database"}, "values": {"band_gap_eV": 2.01, "gap_type": "direct", "valence_top_at": "Γ", "conduction_bottom_at": "Γ", "least_direct_gap_eV": 2.01, "band_gap_with_spin_orbit_eV": 1.99}, "ground_state": {"method": "r²SCAN", "program": "dft", "energy_above_hull_meV_per_atom": 15, "band_gap_eV": 1.5, "magnetic_order": "none"}, "notes_on_the_results": {"notes": ["The gap with spin–orbit coupling is HSE06's, less the 0.02 eV that the coupling takes from the gap in r²SCAN on this structure.", "The remaining notes are on the crystal's structure and ground state.", "Another structure of this formula, one from OQMD in space group Cc too but with its atoms arranged differently, lies 11 meV per atom below the crystal."]}, "run_times": {"this_property": ["HSE06 single point with band energies (10 atoms, 48 k-points, bands at 2 k-points): 30 s on 16 vCPUs (AMD EPYC).", "r²SCAN+SOC single point with band energies (10 atoms, 48 k-points, with a search for the band edges over many further k-points): 40 s on 16 vCPUs (AMD EPYC).", "Together these used 19 vCPU-minutes.", "Of these, the runs added for a study of the band edges with spin–orbit coupling (methods run: r²SCAN+SOC) used 11 vCPU-minutes.", "A calculation may also rest on runs that weren't added for it."]}}